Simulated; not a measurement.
{"material": "amorphous Hf₆₃Si₃₁Al₆ oxide", "family": "amorphous high-κ oxides", "design": {"base": "Hf", "second": "Si", "second_percent": 31, "third": "Al", "third_percent": 6, "fourth": null, "fourth_percent": 0, "nitrogen": 0}, "nominal_atomic_percent": {"Al": 2.02, "Hf": 21.21, "O": 66.33, "Si": 10.44}, "method": "One cell of this glass, which learned potentials quenched from the melt and DFT then relaxed. One cell's values scatter about the glass's. Springs kept the hot anions from pairing. So fast a quench leaves more disorder than a real glass has, and the composition may really crystallise or unmix. VASP then calculated the cells in r²SCAN+rVV10 at one k-point, without spin. A cell counts as relaxed if no force is over 0.15 eV/Å. A learned potential proposes how the ions follow a strain or a field, and directions in which it slides are pinned. That can leave one cell's modulus a fifth too high. The moduli are Voigt's averages, an upper bound. Neighbours are counted within 1.32 times the cation's usual distance to its three nearest anions, and their means are over the cations. The mean bond length averages each kind of bond's median. The formation energy is from the elements' crystals and molecules, whose runs had their own cutoff and k-meshes, with no correction. The electrons' responses are plain r²SCAN's. The spectrum is of independent electrons on a finer mesh, with the empty bands raised by HSE06's shift. Tauc's line is fitted where α is 30,000 to 200,000 per cm, and no gap is given where it ends well below the cells' lowest transitions. The index is at 633 nm, from ε∞ in a finite field, with that spectrum's dispersion.", "check_against_measurements": {"summary": "Against measurements on dense films and bulk glasses of oxides and oxynitrides, this method's mean error, and its root-mean-square error in a change, were: density 1% low and 5% (45 cases); Young's modulus 18% low and 21% (29 cases); index 1% high and 3% (34 cases); dielectric constant κ 3% low and 37% (76 cases); Tauc gap 13% low and 23% (31 cases, and 1 with no value). Over amorphous materials of all sorts, they were 1% high and 2% for 50 bond lengths, and 1% high and 13% for 53 coordination numbers. No formation energy or thermal conductivity was compared.", "properties": {"density": {"bar": "met", "least_change_taken_as_resolved": "12%"}, "Young's modulus": {"bar": "missed, with an error in a change of 21% (23% among films), against a bar of 11% and 64% for predicting no change", "least_change_taken_as_resolved": "26%"}, "refractive index": {"bar": "missed, with an error in a change of 4.1% among films, against a bar of 3.5% and 19% for predicting no change", "least_change_taken_as_resolved": "7%"}, "dielectric constant κ": {"bar": "missed, with an error in a change of 37% (45% among films), against a bar of 15% and 90% for predicting no change", "least_change_taken_as_resolved": "57%"}, "Tauc gap": {"bar": "missed, with an error in a change of 23%, against a bar of 9% and 39% for predicting no change", "least_change_taken_as_resolved": "26%"}, "mean bond length": {"bar": "missed, with an error in a change of 2.7% among films, against a bar of 2% and 22% for predicting no change", "least_change_taken_as_resolved": "4%"}, "mean coordination number": {"bar": "missed, with an error in a change of 13% (15% among films), against a bar of 10% and 69% for predicting no change", "least_change_taken_as_resolved": "17%"}}}, "atoms_in_the_cell": {"Al": 2, "Hf": 21, "O": 65, "Si": 10}, "density_g_per_cm3": 6.628, "youngs_modulus_gpa": 119.488, "mean_coordination": 5.455, "mean_bond_length_angstrom": 1.987, "formation_energy_ev_per_atom": -3.437, "static_dielectric_constant": 11.303, "refractive_index": 1.856, "tauc_gap_ev": 5.837, "bulk_modulus_gpa": 109.912, "shear_modulus_gpa": 45.301, "electronic_dielectric_constant": 3.366, "hse06_gap_between_levels_at_gamma_ev": 5.568, "failures": [], "structure_from_the_learned_potential": {"cubic_cell_side_angstrom": 10.888, "positions_angstrom": {"Al": [[3.737, 2.65, 7.977], [3.865, 1.472, 5.637]], "Hf": [[6.828, 4.647, 9.517], [0.666, 9.112, 5.656], [9.799, 5.525, 9.92], [8.183, 0.083, 1.42], [1.259, 3.778, 8.95], [3.38, 6.693, 4.383], [8.966, 4.801, 6.831], [10.57, 6.186, 3.606], [4.942, 4.563, 1.456], [4.678, 7.171, 10.32], [8.662, 8.986, 3.966], [10.155, 9.157, 8.438], [9.688, 0.908, 6.539], [2.802, 9.38, 2.956], [6.7, 2.564, 6.631], [1.776, 6.42, 0.829], [9.215, 1.897, 9.602], [10.23, 3.017, 1.619], [2.344, 3.843, 3.286], [1.778, 0.579, 8.601], [7.816, 5.767, 1.825]], "O": [[3.938, 5.031, 3.179], [8.853, 2.874, 6.404], [5.1, 0.33, 5.302], [1.183, 4.655, 1.878], [3.579, 5.564, 0.386], [0.078, 1.662, 5.204], [2.971, 1.164, 7.111], [8.311, 4.45, 0.069], [2.624, 7.829, 10.332], [4.588, 8.394, 3.574], [9.247, 0.256, 8.482], [6.117, 5.819, 0.22], [2.444, 7.317, 2.546], [4.877, 8.325, 1.012], [3.139, 10.295, 9.532], [0.145, 7.975, 7.137], [2.558, 2.245, 9.463], [6.801, 2.732, 4.639], [6.75, 4.685, 6.776], [0.861, 2.208, 2.772], [3.937, 2.771, 2.033], [10.359, 7.635, 9.831], [2.437, 8.378, 4.969], [7.742, 3.015, 8.662], [9.531, 4.738, 2.473], [7.006, 9.24, 2.326], [5.205, 5.666, 8.59], [2.617, 2.073, 4.492], [8.276, 5.777, 8.612], [1.452, 10.595, 4.033], [10.641, 8.108, 4.186], [7.029, 9.332, 4.997], [9.612, 10.007, 5.585], [6.228, 1.394, 2.366], [10.871, 7.346, 1.428], [4.443, 6.016, 5.919], [0.746, 9.919, 9.759], [3.897, 0.14, 2.673], [4.698, 2.837, 6.374], [9.729, 5.583, 5.252], [5.942, 8.205, 9.314], [10.514, 3.457, 10.533], [10.482, 4.71, 8.101], [9.163, 9.489, 0.458], [9.698, 1.261, 0.564], [4.775, 0.933, 0.278], [7.496, 0.696, 6.35], [5.325, 1.968, 8.639], [5.676, 3.319, 10.751], [0.565, 10.57, 7.163], [2.027, 9.677, 1.16], [8.585, 6.896, 0.361], [2.751, 4.107, 7.789], [8.287, 8.674, 8.145], [6.704, 4.047, 2.412], [1.662, 5.404, 4.398], [5.939, 9.768, 7.333], [8.561, 2.19, 2.547], [0.123, 2.032, 8.39], [7.28, 1.123, 10.488], [9.223, 10.545, 2.978], [1.012, 5.474, 10.112], [6.129, 6.633, 2.589], [6.51, 7.245, 6.905], [8.69, 7.067, 3.121]], "Si": [[7.104, 2.615, 3.102], [5.73, 8.209, 2.393], [1.165, 1.294, 4.127], [2.171, 9.425, 10.47], [6.358, 10.434, 5.929], [5.792, 1.752, 10.197], [9.753, 8.019, 0.428], [4.631, 1.27, 1.853], [6.722, 8.487, 7.944], [5.619, 5.909, 6.996]]}}, "structure_relaxed_by_dft": {"cubic_cell_side_angstrom": 10.868, "positions_angstrom": {"Al": [[3.728, 2.643, 7.952], [3.864, 1.468, 5.611]], "Hf": [[6.818, 4.634, 9.523], [0.67, 9.092, 5.654], [9.786, 5.525, 9.892], [8.169, 0.098, 1.423], [1.255, 3.792, 8.903], [3.367, 6.671, 4.385], [8.938, 4.803, 6.807], [10.57, 6.174, 3.577], [4.925, 4.546, 1.457], [4.672, 7.154, 10.307], [8.673, 8.973, 3.951], [10.136, 9.156, 8.433], [9.661, 0.916, 6.52], [2.783, 9.353, 2.967], [6.683, 2.543, 6.652], [1.774, 6.409, 0.821], [9.204, 1.9, 9.586], [10.216, 3.027, 1.602], [2.331, 3.833, 3.284], [1.773, 0.59, 8.579], [7.801, 5.758, 1.832]], "O": [[3.922, 5.025, 3.171], [8.831, 2.869, 6.402], [5.091, 0.32, 5.28], [1.149, 4.655, 1.884], [3.567, 5.55, 0.385], [0.082, 1.683, 5.202], [2.968, 1.156, 7.084], [8.302, 4.435, 0.075], [2.619, 7.819, 10.307], [4.568, 8.376, 3.578], [9.233, 0.262, 8.467], [6.105, 5.807, 0.238], [2.411, 7.291, 2.557], [4.852, 8.304, 1.026], [3.144, 10.287, 9.51], [0.149, 7.96, 7.139], [2.565, 2.256, 9.435], [6.79, 2.7, 4.643], [6.735, 4.666, 6.763], [0.854, 2.201, 2.758], [3.925, 2.76, 2.034], [10.345, 7.621, 9.81], [2.436, 8.365, 4.968], [7.723, 3.006, 8.645], [9.504, 4.727, 2.472], [6.994, 9.242, 2.317], [5.194, 5.648, 8.587], [2.609, 2.075, 4.482], [8.252, 5.757, 8.599], [1.437, 10.577, 4.034], [10.64, 8.091, 4.173], [7.027, 9.303, 4.98], [9.604, 9.993, 5.563], [6.213, 1.387, 2.36], [10.842, 7.327, 1.424], [4.43, 5.987, 5.914], [0.749, 9.915, 9.747], [3.878, 0.134, 2.682], [4.691, 2.832, 6.357], [9.707, 5.575, 5.222], [5.947, 8.195, 9.321], [10.499, 3.462, 10.499], [10.458, 4.704, 8.071], [9.134, 9.482, 0.426], [9.69, 1.268, 0.561], [4.76, 0.913, 0.276], [7.484, 0.679, 6.344], [5.326, 1.966, 8.613], [5.666, 3.3, 10.739], [0.559, 10.554, 7.152], [2.02, 9.661, 1.163], [8.562, 6.878, 0.351], [2.749, 4.103, 7.738], [8.276, 8.656, 8.113], [6.687, 4.038, 2.415], [1.656, 5.383, 4.4], [5.914, 9.74, 7.316], [8.55, 2.186, 2.54], [0.129, 2.032, 8.376], [7.272, 1.122, 10.479], [9.246, 10.524, 2.95], [1.016, 5.469, 10.079], [6.125, 6.628, 2.604], [6.493, 7.223, 6.902], [8.689, 7.067, 3.099]], "Si": [[7.093, 2.607, 3.103], [5.72, 8.202, 2.402], [1.156, 1.298, 4.115], [2.176, 9.418, 10.453], [6.346, 10.4, 5.909], [5.778, 1.736, 10.18], [9.724, 8.009, 0.424], [4.615, 1.257, 1.853], [6.708, 8.469, 7.938], [5.607, 5.884, 6.988]]}}, "run_times": ["melt and quench on the learned potential PET-MAD-S 1.6 (with VASP's single points, to correct its pressure), 6 runs (98 to 101 atoms): 4,834 to 5,392 s each on 4 vCPUs (AMD EPYC).", "r²SCAN+rVV10 relaxation in VASP, 6 runs (98 to 101 atoms): 400 to 547 s each on 16 vCPUs (AMD EPYC).", "r²SCAN response to a field in VASP, 4 runs (98 to 101 atoms): 1,226 to 2,034 s each on 16 vCPUs (AMD EPYC, Intel Xeon).", "r²SCAN response to a field in VASP (again, by damped steps, as the Born charges had missed their sum rule) (98 atoms): 2,363 s on 16 vCPUs (AMD EPYC).", "r²SCAN+rVV10 force constants in VASP, 4 runs (98 to 101 atoms): 669 to 955 s each on 16 vCPUs (AMD EPYC).", "r²SCAN+rVV10 elastic constants in VASP, 6 runs (98 to 101 atoms): 675 to 1,462 s each on 16 vCPUs (AMD EPYC, Intel Xeon).", "HSE06 levels in VASP, 4 runs (98 to 101 atoms): 233 to 296 s each on 16 vCPUs (AMD EPYC, Intel Xeon).", "r²SCAN optical spectrum in VASP, 4 runs (98 to 101 atoms): 383 to 879 s each on 16 vCPUs (AMD EPYC, Intel Xeon)."]}